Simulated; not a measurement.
{"subject": "A step of wet etching: the Si–O bond of Si(OH)₃–OH, attacked in water by HF with H₃O⁺, with 3 further water molecules", "context": "The molecule can be a dissolved product of etching. The etchant is met in acidified HF. Clusters and etchants are crossed systematically, so this needn't be a workable etch, and one step's rate isn't a film's etch rate.", "cluster_smiles": "O[Si:1](O)(O)[OH:2]", "etchant_smiles": "[FH:3].[OH3+]", "numbered_atoms": "1 is the centre, 2 leaves it, and 3 or an atom like it attacks. Protons on N, O, S and halogens are free to move, so the names are of the starting forms.", "total_charge": 1, "method": {"search": "A learned potential (OrbMol-v2), with a correction for the solvent that we fitted to DFT, searched at random for the complexes, intermediates and saddles, with protons passing directly or by way of the other molecules. It kept only paths on which the named etchant breaks the named bond, though a water may bind the centre too, and which leave the cluster's other bonds whole. So an attack by another of the molecules, on another bond or on a capping group may be faster. Most of that search ran on a quicker network that we taught to copy the potential, which then refined the lowest. All structures are closed shells, so no path by way of radicals, or of the solid's own electrons and holes, was searched.", "structures_and_vibrations": "B3LYP-D4 in PySCF, in a C-PCM continuum of water with SMD's radii (but at least 2 Å for metals), then converged the lowest candidates, followed each saddle downhill to both its ends by relaxations in short steps, and gave the vibrations, by differences of its forces. Its basis is def2-SVP on H to F, and def2-TZVP on heavier atoms without the main groups' f functions, with diffuse functions on N, chalcogens and halogens. Every structure, vibration and energy here is from DFT or beyond. ", "energies": "Final energies are single points by PySCF, in the def2-TZVPD basis with density fitting, in SMD's continuum of water at 25 °C, with SMD18's radii for Br and I and at least 2 Å for each metal. Elements past Kr have def2's scalar-relativistic core potentials, and there is no other relativity, no spin–orbit coupling and no counterpoise correction. The second continuum is C-PCM, with 1.2 times the van der Waals radii (1.32 Å for H, and at least 2.4 Å for metals) and no surface tensions. The values in a vacuum are on the same structures. There most ions with two or more negative charges don't bind their last electrons, which only the basis holds in. CCSD(T) is a composite estimate of its basis limit in a vacuum, with ωB97M-V's solvation energy added: Hartree–Fock in quadruple zeta, MP2's correlation extrapolated from triple and quadruple zeta (both by PySCF), and Psi4's DLPNO-CCSD(T) less its local MP2 in triple zeta, with its normal cut-offs, but for a tight one on pairs and looser ones on triples. The bases are jun-cc-pV(n+d)Z for H, B to F and Al to Cl, cc-pwCVnZ for the d block, and aug-cc-pwCVnZ less its highest diffuse shell for the heavier p block, with core potentials from Cu on. The d block's outer cores and the heavier p block's d shells are correlated, and other cores are frozen. On 14 small reactions of ours, the local approximation was 0.014 eV (0.6% of their mean size) from canonical CCSD(T) on average, and at most 0.04 eV (3%), and bound every complex a little too weakly.", "charges_and_bond_orders": "Charges, Wiberg's bond orders (both in intrinsic atomic orbitals) and frontier levels are ωB97M-V's in SMD. Atoms are numbered by their lines in that point's own structure, and angles are in degrees.", "free_energies": "A free energy adds to each method's energy the zero-point and thermal terms of a rigid rotor and harmonic oscillator, with Grimme's free-rotor entropy for soft modes, at 1 mol/L. Each state is the lowest arrangement that was found for it, with no symmetry number or entropy of conformers, so values are for one bond. Changes of conformer and of hydrogen bonds, the moves of protons away from an intermediate's centre or within the reactants' and products' complexes, and a metal's uptake of water are all taken to be fast.", "barriers_and_rates": "The barrier is the largest rise in free energy along the path, from the separate reactants, their complex, or any intermediate that is reached before that rise's top. B3LYP-D4, with estimated thermal terms, judges which minima off the path are so reached. But where such a minimum seemed deep enough to raise the barrier, and its way in lay within about 30 kJ/mol of that top, ωB97M-V at 25 °C settles it for all methods. Every method's barrier is along the path that is lowest by ωB97M-V, which needn't be its own lowest. Rates are Eyring's, with no tunnelling or recrossing. The continuum is that of pure water at 25 °C at every temperature, which is a rough stand-in for a hot or concentrated bath, and its own entropy is counted in the energy. Bringing molecules together costs a gas's entropy here, so a barrier from the separate reactants probably grows too fast with temperature, by roughly 15 kJ/mol in 100 K, and these rates give no reliable activation energy."}, "known_errors": "These calculations missed their check against measurements, in every method. On 31 measured rates of molecules in water, ωB97M-V's barriers are 13 kJ/mol (17%) off on average, which is over a hundredfold in rate. It orders 49 of 53 clearly different pairs of molecules' rates rightly, but its differences are about as far off as the measured ones are large. Against 19 etch rates of Si, Ge and their compounds, each taken as one site's barrier, it's 27 kJ/mol (30%) off, and orders only 16 of 21 clear pairs rightly, so it doesn't predict selectivities. Its 22 activation energies are 30 kJ/mol (51%) too low on average. No molecule tested an oxidation, fluoride's attack on Si, or any bond of Si or Ge but Si–O, and nothing tested HfO₂, ZrO₂, a low-k film or any III–V compound but AlN. For Si–O bonds, ωB97M-V's barriers are 13 kJ/mol (19%) too high on average for four methylsiloxanes with H₃O⁺ and OH⁻, but 30 (30%) too low against six etch rates of silica. In our own tests, three new searches in place of the one, with an earlier and less thorough way of following them up, moved 102 barriers by 4 kJ/mol (6%) on average, 13 of them by over 10, and by at most 26. Converging and vibrating the structures again in a triple-zeta basis on every atom moved 21 smaller cases' barriers by 1.2 kJ/mol (1.4%) on average, and by at most 4. The forces leave out the grid's response. Adding it, on a finer grid, moved 34 structures' free energies by 0.3 kJ/mol on average (0.4% of a typical barrier), and by at most 3.", "separate_reactants": {"about": "The zero of every level is the cluster alone at 1 mol/L, and the etchant together with its waters at 1 mol/L, each in the continuum. That leaves out the coming together of HF and H₃O⁺ from a dilute bath, whose free energy is +21 kJ/mol by ωB97M-V at 1 mol/L, from three waters round each.", "cluster": {"centre": "Si2", "centre's_charge": 1.97, "centre's_neighbours": [{"atoms": "Si2–O5", "group": "OH, which leaves", "length_ang": 1.635, "bond_order": 0.75, "charge": -0.92, "hydrogen_bonds_accepted": 0}, {"atoms": "Si2–O1", "group": "OH", "length_ang": 1.635, "bond_order": 0.75, "charge": -0.92, "hydrogen_bonds_accepted": 0, "angle_from_the_leaving_atom": 114}, {"atoms": "Si2–O3", "group": "OH", "length_ang": 1.635, "bond_order": 0.75, "charge": -0.92, "hydrogen_bonds_accepted": 0, "angle_from_the_leaving_atom": 101}, {"atoms": "Si2–O4", "group": "OH", "length_ang": 1.635, "bond_order": 0.75, "charge": -0.92, "hydrogen_bonds_accepted": 0, "angle_from_the_leaving_atom": 114}], "highest_filled_eV": -11.397, "lowest_empty_eV": 0.559}, "etchant_with_its_waters": {"molecules": "HF + H₃O⁺ + 3 H₂O", "highest_filled_eV": -12.274, "imaginary_modes_counted_as_real_per_cm": ["30i"]}}, "mechanism": "associative: the centre takes a new group, and the bond breaks afterwards", "lowest_path_found": [{"point": "the reactants' complex", "molecules": "SiH₄O₄ + F⁻ + 2 H₃O⁺ + 2 H₂O", "free_energy_at_25_C_kJ_per_mol": {"ωB97M-V": 25.6, "PBE0-D3(BJ)": 19.4, "r²SCAN-D4": 20.5, "LC-ωPBE-D3(BJ)": 26.7, "CCSD(T)": 28.1, "ωB97M-V in C-PCM": 24.9}, "energy_without_thermal_terms_by_ωB97M-V_kJ_per_mol": -42.9, "centre": "Si2", "centre's_charge": 1.97, "centre's_neighbours": [{"atoms": "Si2–O5", "group": "OH, which leaves", "length_ang": 1.625, "bond_order": 0.78, "charge": -0.91, "hydrogen_bonds_accepted": 0}, {"atoms": "Si2–O1", "group": "OH", "length_ang": 1.649, "bond_order": 0.7, "charge": -0.88, "hydrogen_bonds_accepted": 1, "angle_from_the_leaving_atom": 114}, {"atoms": "Si2–O3", "group": "OH", "length_ang": 1.649, "bond_order": 0.7, "charge": -0.88, "hydrogen_bonds_accepted": 1, "angle_from_the_leaving_atom": 106}, {"atoms": "Si2–O4", "group": "OH", "length_ang": 1.617, "bond_order": 0.79, "charge": -0.93, "hydrogen_bonds_accepted": 0, "angle_from_the_leaving_atom": 110}]}, {"point": "saddle 1", "what": "Between the two ends of its descents, Si2–F6 forms, H15 moves from F6 to O8, H16 moves from O7 to O5 and H22 moves from O9 to O7.", "unstable_mode_per_cm": "195i", "that_mode_mostly_changes": ["Si2–F6", "F6–H15"], "free_energy_at_25_C_kJ_per_mol": {"ωB97M-V": 59.3, "PBE0-D3(BJ)": 61.9, "r²SCAN-D4": 53.4, "LC-ωPBE-D3(BJ)": 63.6, "CCSD(T)": 67.3, "ωB97M-V in C-PCM": 66.6}, "energy_without_thermal_terms_by_ωB97M-V_kJ_per_mol": -9.4, "centre": "Si2", "centre's_charge": 1.92, "centre's_neighbours": [{"atoms": "Si2–O5", "group": "OH, which leaves", "length_ang": 1.697, "bond_order": 0.61, "charge": -0.87, "hydrogen_bonds_accepted": 1}, {"atoms": "Si2–O1", "group": "OH", "length_ang": 1.646, "bond_order": 0.74, "charge": -0.91, "hydrogen_bonds_accepted": 0, "angle_from_the_leaving_atom": 94}, {"atoms": "Si2–O3", "group": "OH", "length_ang": 1.665, "bond_order": 0.69, "charge": -0.89, "hydrogen_bonds_accepted": 1, "angle_from_the_leaving_atom": 98}, {"atoms": "Si2–O4", "group": "OH", "length_ang": 1.643, "bond_order": 0.75, "charge": -0.91, "hydrogen_bonds_accepted": 0, "angle_from_the_leaving_atom": 100}, {"atoms": "Si2–F6", "group": "F", "length_ang": 2.166, "bond_order": 0.23, "charge": -0.62, "hydrogen_bonds_accepted": 1, "angle_from_the_leaving_atom": 177}], "other_changing_bonds": [{"atoms": "O5–H16", "length_ang": 1.567, "bond_order": 0.17}, {"atoms": "F6–H15", "length_ang": 1.284, "bond_order": 0.29}, {"atoms": "O7–H16", "length_ang": 1.026, "bond_order": 0.66}, {"atoms": "O7–H22", "length_ang": 1.11, "bond_order": 0.53}, {"atoms": "O8–H15", "length_ang": 1.098, "bond_order": 0.53}, {"atoms": "O9–H22", "length_ang": 1.346, "bond_order": 0.31}]}, {"point": "intermediate 1", "what": "an adduct", "molecules": "SiH₅O₄F + H₃O⁺ + 3 H₂O", "free_energy_at_25_C_kJ_per_mol": {"ωB97M-V": 13.0, "PBE0-D3(BJ)": 20.0, "r²SCAN-D4": 16.7, "LC-ωPBE-D3(BJ)": 19.7, "CCSD(T)": 12.2, "ωB97M-V in C-PCM": 15.7}, "energy_without_thermal_terms_by_ωB97M-V_kJ_per_mol": -64.3, "note": "It's the same molecule as intermediate 2, but for its conformer and any protons away from the centre, with a like group named as the one that leaves. So no saddle need be crossed between them.", "centre": "Si2", "centre's_charge": 1.94, "centre's_neighbours": [{"atoms": "Si2–O5", "group": "OH₂, which leaves", "length_ang": 1.864, "bond_order": 0.41, "charge": -0.71, "hydrogen_bonds_accepted": 0}, {"atoms": "Si2–O1", "group": "OH", "length_ang": 1.691, "bond_order": 0.64, "charge": -0.85, "hydrogen_bonds_accepted": 1, "angle_from_the_leaving_atom": 88}, {"atoms": "Si2–O3", "group": "OH", "length_ang": 1.66, "bond_order": 0.72, "charge": -0.92, "hydrogen_bonds_accepted": 0, "angle_from_the_leaving_atom": 86}, {"atoms": "Si2–O4", "group": "OH", "length_ang": 1.659, "bond_order": 0.72, "charge": -0.92, "hydrogen_bonds_accepted": 0, "angle_from_the_leaving_atom": 86}, {"atoms": "Si2–F6", "group": "F", "length_ang": 1.701, "bond_order": 0.52, "charge": -0.64, "hydrogen_bonds_accepted": 0, "angle_from_the_leaving_atom": 180}]}, {"point": "saddle 2", "what": "Between the two ends of its descents, Si2–O5 breaks.", "unstable_mode_per_cm": "149i", "that_mode_mostly_changes": ["Si2–O5"], "free_energy_at_25_C_kJ_per_mol": {"ωB97M-V": 20.5, "PBE0-D3(BJ)": 29.1, "r²SCAN-D4": 25.4, "LC-ωPBE-D3(BJ)": 30.4, "CCSD(T)": 20.6, "ωB97M-V in C-PCM": 19.2}, "energy_without_thermal_terms_by_ωB97M-V_kJ_per_mol": -52.2, "centre": "Si2", "centre's_charge": 1.96, "centre's_neighbours": [{"atoms": "Si2–O5", "group": "OH₂, which leaves", "length_ang": 2.232, "bond_order": 0.23, "charge": -0.73, "hydrogen_bonds_accepted": 0}, {"atoms": "Si2–O1", "group": "OH", "length_ang": 1.63, "bond_order": 0.77, "charge": -0.93, "hydrogen_bonds_accepted": 0, "angle_from_the_leaving_atom": 81}, {"atoms": "Si2–O3", "group": "OH", "length_ang": 1.671, "bond_order": 0.67, "charge": -0.87, "hydrogen_bonds_accepted": 1, "angle_from_the_leaving_atom": 82}, {"atoms": "Si2–O4", "group": "OH", "length_ang": 1.637, "bond_order": 0.76, "charge": -0.91, "hydrogen_bonds_accepted": 0, "angle_from_the_leaving_atom": 83}, {"atoms": "Si2–F6", "group": "F", "length_ang": 1.65, "bond_order": 0.56, "charge": -0.62, "hydrogen_bonds_accepted": 0, "angle_from_the_leaving_atom": 178}]}, {"point": "the products' complex", "molecules": "SiH₃O₃F + H₃O⁺ + 4 H₂O", "free_energy_at_25_C_kJ_per_mol": {"ωB97M-V": -8.2, "PBE0-D3(BJ)": -9.3, "r²SCAN-D4": -8.2, "LC-ωPBE-D3(BJ)": -3.2, "CCSD(T)": -12.4, "ωB97M-V in C-PCM": -12.6}, "energy_without_thermal_terms_by_ωB97M-V_kJ_per_mol": -71.1, "centre": "Si2", "centre's_charge": 2.01, "centre's_neighbours": [{"atoms": "Si2–O5", "group": "OH₃, which leaves", "length_ang": 4.095, "bond_order": 0, "charge": -0.6, "hydrogen_bonds_accepted": 0}, {"atoms": "Si2–O1", "group": "OH", "length_ang": 1.61, "bond_order": 0.8, "charge": -0.93, "hydrogen_bonds_accepted": 0}, {"atoms": "Si2–O3", "group": "OH", "length_ang": 1.619, "bond_order": 0.77, "charge": -0.91, "hydrogen_bonds_accepted": 1}, {"atoms": "Si2–O4", "group": "OH", "length_ang": 1.635, "bond_order": 0.73, "charge": -0.89, "hydrogen_bonds_accepted": 1}, {"atoms": "Si2–F6", "group": "F", "length_ang": 1.609, "bond_order": 0.62, "charge": -0.59, "hydrogen_bonds_accepted": 0}]}], "barrier": {"at_25_C_kJ_per_mol": {"ωB97M-V": 59.3, "PBE0-D3(BJ)": 61.9, "r²SCAN-D4": 53.4, "LC-ωPBE-D3(BJ)": 63.6, "CCSD(T)": 67.3, "ωB97M-V in C-PCM": 66.6}, "range_over_the_methods_kJ_per_mol": 13.9, "that_range_as_percent_of_ωB97M-V's_barrier": 23, "by_ωB97M-V_it_runs": "from the separate reactants to saddle 1", "its_parts_by_ωB97M-V_kJ_per_mol": {"energy_in_a_vacuum": -24.3, "the_continuum": 14.9, "zero_point_energy": 13.6, "thermal_enthalpy": -2.7, "minus_T_times_entropy": 57.8}, "the_same_rise_by_the_structures'_B3LYP-D4_kJ_per_mol": 63.3}, "rates": [{"celsius": 25, "barrier_by_ωB97M-V_kJ_per_mol": 59.3, "log10_of_the_rate_per_second_with_1_mol_per_L_of_etchant_with_its_parts_together": {"ωB97M-V": 2.4, "PBE0-D3(BJ)": 1.9, "r²SCAN-D4": 3.4, "LC-ωPBE-D3(BJ)": 1.6, "CCSD(T)": 1.0, "ωB97M-V in C-PCM": 1.1}}, {"celsius": 80, "barrier_by_ωB97M-V_kJ_per_mol": 70.4, "log10_of_the_rate_per_second_with_1_mol_per_L_of_etchant_with_its_parts_together": {"ωB97M-V": 2.5, "PBE0-D3(BJ)": 2.1, "r²SCAN-D4": 3.3, "LC-ωPBE-D3(BJ)": 1.8, "CCSD(T)": 1.3, "ωB97M-V in C-PCM": 1.4}}], "another_path": {"mechanism": "associative: the centre takes a new group, and the bond breaks afterwards", "points": ["the reactants' complex", {"point": "saddle 3", "what": "Between the two ends of its descents, Si2–F6 forms, H15 moves from F6 to O8 and H16 moves from O7 to O1.", "unstable_mode_per_cm": "232i", "that_mode_mostly_changes": ["Si2–F6", "F6–H15", "O8–H15"], "free_energy_at_25_C_kJ_per_mol": {"ωB97M-V": 62.6, "PBE0-D3(BJ)": 65.0, "r²SCAN-D4": 57.3, "LC-ωPBE-D3(BJ)": 67.4, "CCSD(T)": 69.9, "ωB97M-V in C-PCM": 67.8}, "energy_without_thermal_terms_by_ωB97M-V_kJ_per_mol": -5.1, "centre": "Si2", "centre's_charge": 1.92, "centre's_neighbours": [{"atoms": "Si2–O5", "group": "OH, which leaves", "length_ang": 1.666, "bond_order": 0.69, "charge": -0.88, "hydrogen_bonds_accepted": 1}, {"atoms": "Si2–O1", "group": "OH", "length_ang": 1.698, "bond_order": 0.61, "charge": -0.86, "hydrogen_bonds_accepted": 1, "angle_from_the_leaving_atom": 101}, {"atoms": "Si2–O3", "group": "OH", "length_ang": 1.641, "bond_order": 0.75, "charge": -0.91, "hydrogen_bonds_accepted": 0, "angle_from_the_leaving_atom": 116}, {"atoms": "Si2–O4", "group": "OH", "length_ang": 1.64, "bond_order": 0.76, "charge": -0.91, "hydrogen_bonds_accepted": 0, "angle_from_the_leaving_atom": 116}, {"atoms": "Si2–F6", "group": "F", "length_ang": 2.199, "bond_order": 0.21, "charge": -0.6, "hydrogen_bonds_accepted": 1, "angle_from_the_leaving_atom": 81}], "other_changing_bonds": [{"atoms": "O1–H16", "length_ang": 1.499, "bond_order": 0.2}, {"atoms": "F6–H15", "length_ang": 1.232, "bond_order": 0.33}, {"atoms": "O7–H16", "length_ang": 1.038, "bond_order": 0.63}, {"atoms": "O8–H15", "length_ang": 1.131, "bond_order": 0.49}]}, {"point": "intermediate 2", "what": "an adduct", "molecules": "SiH₅O₄F + H₃O⁺ + 3 H₂O", "free_energy_at_25_C_kJ_per_mol": {"ωB97M-V": 12.3, "PBE0-D3(BJ)": 18.6, "r²SCAN-D4": 15.3, "LC-ωPBE-D3(BJ)": 18.7, "CCSD(T)": 12.0, "ωB97M-V in C-PCM": 13.9}, "energy_without_thermal_terms_by_ωB97M-V_kJ_per_mol": -65.9, "note": "It's the same molecule as intermediate 1, but for its conformer and any protons away from the centre, with a like group named as the one that leaves. So no saddle need be crossed between them.", "centre": "Si2", "centre's_charge": 1.94, "centre's_neighbours": [{"atoms": "Si2–O5", "group": "OH, which leaves", "length_ang": 1.659, "bond_order": 0.72, "charge": -0.92, "hydrogen_bonds_accepted": 0}, {"atoms": "Si2–O1", "group": "OH₂", "length_ang": 1.875, "bond_order": 0.4, "charge": -0.7, "hydrogen_bonds_accepted": 0, "angle_from_the_leaving_atom": 86}, {"atoms": "Si2–O3", "group": "OH", "length_ang": 1.687, "bond_order": 0.65, "charge": -0.86, "hydrogen_bonds_accepted": 1, "angle_from_the_leaving_atom": 118}, {"atoms": "Si2–O4", "group": "OH", "length_ang": 1.659, "bond_order": 0.72, "charge": -0.92, "hydrogen_bonds_accepted": 0, "angle_from_the_leaving_atom": 123}, {"atoms": "Si2–F6", "group": "F", "length_ang": 1.699, "bond_order": 0.52, "charge": -0.64, "hydrogen_bonds_accepted": 0, "angle_from_the_leaving_atom": 94}]}, "intermediate 1", "saddle 2", "the products' complex"], "barrier_at_25_C_kJ_per_mol": {"ωB97M-V": 62.6, "PBE0-D3(BJ)": 65.0, "r²SCAN-D4": 57.3, "LC-ωPBE-D3(BJ)": 67.4, "CCSD(T)": 69.9, "ωB97M-V in C-PCM": 67.8}}, "net_reaction": {"about": "That bond's reaction with the neutral reagent, between separate molecules in the continuum with no explicit water, each at 1 mol/L but for water, which is pure. Against eight measured equilibria, ωB97M-V's net reactions are 28 kJ/mol (109%) too favourable for the four in which HF replaces a borate's OH, and 6 (47%) off on average for the rest. Against the NBS tables (Wagman et al., J. Phys. Chem. Ref. Data 11, Suppl. 2, 1982), ωB97M-V in SMD hydrates a lone HF 14 kJ/mol (43%) too weakly, and a water 4 kJ/mol (16%) too strongly, which by itself makes the side with HF too high.", "smiles": "F + O[Si](O)(O)O >> O + O[Si](O)(O)F", "free_energy_at_25_C_kJ_per_mol": {"ωB97M-V": -34.2, "PBE0-D3(BJ)": -32.8, "r²SCAN-D4": -36.2, "LC-ωPBE-D3(BJ)": -33.0, "CCSD(T)": -35.1, "ωB97M-V in C-PCM": -31.8}, "energy_without_thermal_terms_by_ωB97M-V_kJ_per_mol": -40.0}, "other_saddles_or_held_points": {"about": "These are the structures' own B3LYP-D4 energies, with no thermal terms, above the reactants' complex. None is on the paths above.", "list": [{"between": ["intermediate 2", "an adduct"], "is_a_saddle": true, "energy_kJ_per_mol": 25.9, "changing_bonds_ang": ["O–H 1.24", "O–H 1.18"]}, {"between": ["the reactants' complex", "an adduct"], "is_a_saddle": true, "energy_kJ_per_mol": 47.9, "changing_bonds_ang": ["Si–F 2.10", "F–H 1.32", "O–H 1.08"]}]}, "starts_in_the_search": 8790, "series": ["Si–OH, with OH or OSiH₃ on the centre, in which what changes is the number of OSiH₃ groups on the centre", "Si–OH, with OH or F on the centre, in which what changes is the number of F groups on the centre", "Si(OH)₃ bound to a precursor's leftover group, in which what changes is the group that leaves", "Si–OH, with OH or CH₃ on the centre, in which what changes is the number of CH₃ groups on the centre", "Si(OH)₃–OH with each etchant"], "structures_ang": {"the separate cluster": ["O -0.570 -1.533 0.011", "Si 0.000 -0.001 0.001", "O -1.111 1.107 -0.460", "O 1.263 -0.134 -1.029", "O 0.416 0.558 1.480", "H -1.345 -1.737 0.555", "H -1.536 1.007 -1.324", "H 1.793 0.654 -1.218", "H 1.091 0.079 1.984"], "the reactants' complex": ["O 0.626 1.333 -1.886", "Si -0.980 1.022 -1.682", "O -1.362 1.651 -0.206", "O -1.165 -0.581 -1.783", "O -1.944 1.772 -2.754", "F 2.228 0.929 1.673", "O -0.688 -1.694 2.221", "O 2.298 -0.204 -0.443", "O -0.148 0.878 2.045", "O 0.495 -2.072 -0.226", "H 0.930 2.255 -1.898", "H -2.294 1.817 0.013", "H -0.586 -1.185 -1.250", "H -1.969 1.478 -3.678", "H 2.313 0.299 0.508", "H -1.635 -1.915 2.246", "H -0.394 -0.094 2.154", "H -0.303 -2.124 3.003", "H 1.699 -1.016 -0.333", "H 1.790 0.396 -1.059", "H -0.597 1.197 1.208", "H 0.912 0.924 1.897", "H 0.683 -2.998 -0.445", "H 0.091 -2.067 0.676"], "saddle 1": ["O -1.314 -0.684 0.848", "Si 0.030 -1.590 0.563", "O 1.331 -0.853 -0.170", "O 0.344 -2.924 1.470", "O -0.618 -2.332 -0.818", "F 0.791 -0.548 2.303", "O -1.370 -0.653 -2.628", "O 0.879 1.825 2.130", "O 0.347 0.971 -1.992", "O -0.572 2.555 0.081", "H -1.286 -0.119 1.632", "H 0.886 0.372 -1.419", "H 0.764 -2.751 2.326", "H -0.083 -3.034 -1.218", "H 0.855 0.731 2.218", "H -1.135 -1.400 -1.965", "H -1.217 -0.996 -3.527", "H -1.506 2.347 0.256", "H 1.957 -0.422 0.432", "H 0.324 2.119 1.330", "H -0.033 1.620 -1.351", "H -0.625 0.141 -2.414", "H -0.548 3.517 -0.058", "H 1.797 2.109 1.969"], "intermediate 1": ["O 0.638 -0.817 -1.372", "Si 0.868 0.787 -1.857", "O 2.219 1.584 -1.314", "O -0.394 1.564 -2.603", "O 0.073 1.316 -0.256", "F 1.591 0.303 -3.319", "O -2.019 -1.858 1.595", "O 0.511 -1.662 1.023", "O -2.352 0.496 0.124", "O 1.343 0.606 2.045", "H 0.959 -1.482 -2.002", "H 2.981 1.524 -1.907", "H -0.389 1.493 -3.568", "H 0.581 1.158 0.580", "H -2.916 1.128 0.596", "H -2.223 -1.838 2.545", "H -2.456 -2.655 1.253", "H -0.466 -1.781 1.273", "H 0.859 -0.870 1.542", "H 0.544 -1.362 0.034", "H -2.336 -0.314 0.683", "H -0.885 1.016 -0.093", "H 0.967 0.929 2.880", "H 2.303 0.736 2.118"], "saddle 2": ["O -1.178 -0.631 -0.649", "Si -0.369 -1.837 0.092", "O 1.020 -1.387 0.904", "O -0.471 -3.365 -0.487", "O 0.959 -1.543 -1.678", "F -1.318 -2.087 1.418", "O 1.386 1.171 -2.072", "O -2.595 1.023 1.000", "O -0.280 2.412 1.530", "O 1.648 1.139 0.529", "H -1.769 -0.087 -0.075", "H 1.004 -1.560 1.860", "H -0.046 -3.547 -1.337", "H 1.852 -1.909 -1.569", "H -0.190 2.521 2.490", "H 1.094 -0.590 -1.895", "H 0.632 1.685 -2.405", "H 2.149 1.446 -2.607", "H -3.009 0.586 1.762", "H -3.300 1.558 0.601", "H -1.133 1.928 1.393", "H 0.852 1.669 0.958", "H 1.582 1.246 -0.475", "H 1.478 0.160 0.708"], "the products' complex": ["O -1.597 -0.420 1.139", "Si -0.909 -1.550 0.222", "O 0.711 -1.563 0.209", "O -1.450 -1.405 -1.313", "O 0.261 2.106 -1.204", "F -1.441 -2.951 0.809", "O 2.138 -1.979 2.378", "O 2.020 0.274 -1.368", "O -0.522 2.063 1.313", "O -1.714 1.099 -2.464", "H -1.208 0.488 1.218", "H 1.233 -1.732 1.052", "H 2.872 0.516 -0.970", "H -0.555 1.741 -1.724", "H 1.833 -1.456 3.137", "H -1.145 -2.026 -1.994", "H 2.101 -2.900 2.682", "H -0.010 2.149 -0.235", "H 1.009 1.392 -1.275", "H 1.650 -0.439 -0.794", "H -1.161 2.757 1.549", "H 0.196 2.140 1.963", "H -2.564 1.507 -2.238", "H -1.748 0.188 -2.091"], "saddle 3": ["O 0.026 -2.302 -0.828", "Si 0.717 -1.402 0.435", "O 1.531 -0.383 -0.560", "O 1.474 -2.617 1.234", "O -0.641 -0.768 1.164", "F 1.697 -0.195 1.990", "O -1.082 -1.007 -2.707", "O 1.225 2.118 1.996", "O -1.071 1.423 -2.139", "O -0.948 1.868 0.581", "H -0.416 -3.136 -0.610", "H -1.046 1.622 -1.168", "H 1.927 -2.356 2.049", "H -1.470 -1.202 0.906", "H 1.465 1.014 2.040", "H -0.634 -1.562 -1.953", "H -0.548 -1.119 -3.514", "H -1.001 0.917 0.851", "H 2.086 0.285 -0.135", "H 1.052 2.449 2.895", "H -1.874 1.852 -2.475", "H -1.077 0.026 -2.447", "H -1.752 2.292 0.923", "H 0.359 2.186 1.472"], "intermediate 2": ["O -0.501 0.903 0.624", "Si -0.650 1.629 -1.099", "O -0.006 0.190 -1.700", "O -2.280 1.688 -0.793", "O 0.407 2.789 -0.560", "F -0.788 2.297 -2.655", "O -0.101 -2.120 -0.596", "O 1.943 0.410 1.545", "O 1.992 -2.244 0.818", "O -1.937 -1.336 1.135", "H -1.075 0.127 0.858", "H 0.080 0.158 -2.666", "H -2.813 2.006 -1.536", "H 0.664 3.435 -1.234", "H 2.040 0.594 2.495", "H -0.845 -1.991 0.066", "H -0.038 -1.219 -1.082", "H 0.775 -2.216 -0.040", "H 0.419 0.729 0.978", "H 2.605 0.973 1.109", "H 2.795 -2.462 0.318", "H 2.103 -1.306 1.111", "H -2.870 -1.345 0.865", "H -1.919 -1.689 2.040"]}, "run_times": ["search by a learned potential (OrbMol-v2) plus a model of solvation (24 atoms): 740 s on 32 vCPUs (AMD EPYC).", "convergence of saddles, with the descents to their ends, by B3LYP-D4 in C-PCM water, in PySCF, 5 runs (24 atoms): 372 to 430 s each on 8 vCPUs (AMD EPYC, Intel Xeon).", "relaxation of the lowest candidates by B3LYP-D4 in C-PCM water, in PySCF, 6 runs (24 atoms): 177 to 317 s each on 8 vCPUs (AMD EPYC).", "vibrations by B3LYP-D4 in C-PCM water, in PySCF, 8 runs (24 atoms): 430 to 617 s each on 16 vCPUs (AMD EPYC, Intel Xeon).", "def2-TZVPD single points in PySCF, in four functionals in SMD water, and in ωB97M-V also in C-PCM and a vacuum, 15 runs (2 to 24 atoms): 11 to 730 s each on 4 vCPUs (AMD EPYC, Intel Xeon).", "search by a learned potential (OrbMol-v2) plus a model of solvation, 4 runs (2 to 9 atoms): 10 to 208 s each on 4 vCPUs (AMD EPYC).", "relaxation of the lowest candidates by B3LYP-D4 in C-PCM water, in PySCF, 9 runs (2 to 15 atoms): 12 to 165 s each on 4 vCPUs (AMD EPYC, Intel Xeon).", "vibrations by B3LYP-D4 in C-PCM water, in PySCF, 5 runs (2 to 15 atoms): 7 to 311 s each on 4 vCPUs (AMD EPYC).", "search by a learned potential (OrbMol-v2) plus a model of solvation, 2 runs (15 atoms): 225 to 392 s each on 16 vCPUs (AMD EPYC, Intel Xeon)."]}